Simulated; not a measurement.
{"formula": "Hf2V3Al", "space_group": "R-3m", "property": "relaxed structure and formation energy", "method": {"name": "r²SCAN", "program": "dft", "known_error": "On magnetic metals in our tests, it missed measured formation enthalpies by 0.08 eV per atom and volumes by 2% on average. Its competing phases and elements may have used any of our builds. Put on one zero, their energies agreed within 0.13 meV per atom in nine of ten, but about one magnetic run in fifty ended in another state."}, "notes": ["A learned potential took the relaxation's first steps, and DFT finished it. No distortion of lower symmetry was looked for, except any that an order of spins or orbitals brings, so the crystal may be unstable against one.", "The values with spin–orbit coupling rest on a further run, with no atom moved and the spins started along c. All the others leave it out.", "The hull is built from a list of measured and predicted phases of these elements, in the same method. Most of those were relaxed by a learned potential and then loosely by DFT, which in a few left the potential's cell as it was.", "In our tests the cohesive energies of 22 transition metals missed by 0.4 eV per atom on average, and a compound carries its elements' errors in proportion.", "The states at the Fermi level are averaged over about 0.1 eV.", "The formation energy is relative to hcp Hf, bcc V and fcc Al.", "Our list of phases has no other structure of this formula, so none was compared.", "r²SCAN can give a metal moments that are too large, or that the real one lacks, and can choose the wrong order."], "caution": "Some of these results are doubtful; see the notes after them.", "values": {"formation_energy_eV_per_atom": -0.138, "energy_above_hull_meV_per_atom": 48, "cohesive_energy_eV_per_atom": 5.19, "band_gap_eV": 0.0, "states_at_fermi_level_per_eV_per_atom": 1.0, "unenhanced_sommerfeld_coefficient_mJ_per_K2_per_mol_of_atoms": 2.36, "density_g_per_cm3": 8.74, "volume_Å3_per_atom": 17.0, "magnetic_order": "antiferromagnetic", "kind_of_order_is_decided_in_this_method": true, "net_moment_μB_per_formula_unit": 0.0, "formation_energy_with_spin_orbit_eV_per_atom": -0.14, "band_gap_with_spin_orbit_eV": 0.0, "states_at_fermi_level_with_spin_orbit_per_eV_per_atom": 1.01, "dimensions_of_bonding": 3, "is_polar": false, "nearest_neighbours_Å": {"V–V": 2.58, "V–Al": 2.67, "Hf–Al": 3.04}, "neighbours": {"Hf": "3 Al at 3.04 Å, 9 V (6 at 3.05 and 3 at 3.18 Å) and 4 Hf (3 at 3.20 and 1 at 3.24 Å)", "V": "4 V at 2.58 Å, 2 Al at 2.67 Å and 6 Hf (4 at 3.05 and 2 at 3.18 Å) [icosahedron]", "Al": "6 V at 2.67 Å and 6 Hf at 3.04 Å [icosahedron]"}, "lowest_mixture_of_other_formulas": [{"formula": "V3Al", "space_group": "Fm-3m", "share_of_atoms": 0.667, "formation_energy_eV_per_atom": -0.278, "structure_is_from": "our own calculations"}, {"formula": "Hf", "share_of_atoms": 0.333}], "energy_above_that_mixture_meV_per_atom": 48}, "structure": {"cell": {"a": 5.156, "c": 13.288}, "sites": [["Hf", "6c", 0, 0, 0.378], ["V", "9d", 0.5, 0, 0.5], ["Al", "3a", 0, 0, 0]], "relaxed_in": "r²SCAN", "before_relaxation": {"source": "a calculated one from the Alexandria database", "space_group": "R-3m", "cell": {"a": 5.092, "c": 13.382}, "sites": [["Hf", "6c", 0, 0, 0.3763], ["V", "9d", 0.5, 0, 0.5], ["Al", "3a", 0, 0, 0]]}}, "notes_on_the_results": {"notes": ["In its magnetic order, a distortion strains the crystal by up to 1.5% and shifts atoms by up to 0.09 Å, which is averaged out in the structure that is given."]}, "run_times": {"relaxation_and_ground_state": ["The learned potential PET-OMat, first guess at the structure, which DFT may not use (6 atoms): 8 s on 4 vCPUs (AMD EPYC).", "r²SCAN single point, 8 runs: from 7 s (6 atoms, 7×7×7 k-mesh, spin-polarised, light settings) to 21 s (6 atoms, 1,024 k-points, spin-polarised) on 4 vCPUs (AMD EPYC), summing to 1.8 min.", "r²SCAN single point, 11 runs (spin-polarised): from 10 s (12 atoms, 200 k-points, light settings) to 40 s (12 atoms, 512 k-points) on 16 vCPUs (AMD EPYC), summing to 4.3 min.", "r²SCAN relaxation, 5 runs (spin-polarised): from 16 s (6 atoms, 432 k-points, 7 steps) to 58 s (12 atoms, 192 k-points, 6 steps) on 16 vCPUs, summing to 2.9 min.", "r²SCAN single point with band energies (12 atoms, 512 k-points, bands at 298 k-points, spin-polarised): 98 s on 16 vCPUs (AMD EPYC).", "r²SCAN single point with density of states (12 atoms, 98 k-points, 784-point k-mesh for the density of states, spin-polarised): 33 s on 16 vCPUs (AMD EPYC).", "r²SCAN+SOC single point with density of states (12 atoms, 98 k-points, 784-point k-mesh for the density of states): 2.0 min on 16 vCPUs (AMD EPYC).", "Together these used 3.2 vCPU-hours."]}}